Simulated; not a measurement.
{"formula": "K4Tb3ErSe8", "space_group": "R-3m", "property": "relaxed structure and formation energy", "method": {"name": "r²SCAN+rVV10", "program": "our DFT code"}, "notes": ["A learned potential took the relaxation's first steps, and DFT finished it. No distortion of lower symmetry was looked for, except any that an order of spins or orbitals brings, so the crystal may be unstable against one.", "The hull is built from a list of measured and predicted phases of these elements, in the same method. Most of those were relaxed by a learned potential and then loosely by DFT, which in a few left the potential's cell as it was.", "A label such as K1 counts that element's sites, in the structure's order.", "The formation energy is relative to bcc K, hcp Tb (taken without spin, though weak 5d moments would lower that metal by about 20 meV per atom in r²SCAN with 4f frozen), hcp Er (taken without spin, though weak 5d moments would lower that metal by about 20 meV per atom in r²SCAN with 4f frozen) and trigonal Se.", "Our list of phases has no other structure of this formula, so none was compared.", "Tb and Er are calculated as trivalent, with their 4f electrons held in the core, so those moments and levels are left out. Their PAW files are pslibrary's, regenerated with an added f projector that was set by agreement with VASP.", "Holding 4f in the core leaves false steps in formation energy from one lanthanide to the next. The energy above the hull mostly cancels these steps. A frozen 4f shell overstates the lanthanides' contraction. In our r²SCAN tests against measured cells, insulators' volumes were typically 2% too large with Pr or Nd and 1 to 2% too small with Dy to Tm, against 0.5% too large with Y, La or Lu.", "The gap in r²SCAN+rVV10 is usually too narrow, but the 4f levels that are left out, above all Pr's and Tb's, can really lie inside a wide gap, and make the real one narrower still."], "caution": "Some of these results are doubtful; see the notes after them.", "values": {"formation_energy_eV_per_atom": -2.057, "energy_above_hull_meV_per_atom": 0, "band_gap_eV": 2.22, "density_g_per_cm3": 5.22, "volume_Å3_per_atom": 28.46, "magnetic_order_without_4f_moments": "none", "dimensions_of_bonding": 3, "is_polar": false, "nearest_neighbours_Å": {"Er–Se": 2.86, "Tb–Se": 2.88, "K–Se": 3.26}, "neighbours": {"K1": "6 Se at 3.28 Å [KSe₆ octahedron, angles 80 to 100°]", "K2": "6 Se at 3.26 Å [KSe₆ octahedron, angles 79 to 101°]", "Tb": "6 Se at 2.88 Å [TbSe₆ octahedron, angles 86 to 94°]", "Er": "6 Se at 2.86 Å [ErSe₆ octahedron]", "Se1": "3 Tb at 2.88 Å and 3 K at 3.26 Å", "Se2": "1 Er at 2.86 Å, 2 Tb at 2.88 Å and 3 K (2 at 3.26 and 1 at 3.28 Å)"}, "lowest_mixture_of_other_formulas": [{"formula": "KTbSe2", "space_group": "R-3m", "share_of_atoms": 0.75, "formation_energy_eV_per_atom": -2.06, "structure_is_by_analogy": true}, {"formula": "KErSe2", "space_group": "R-3m", "share_of_atoms": 0.25, "formation_energy_eV_per_atom": -2.05, "structure_is_by_analogy": true}], "energy_above_that_mixture_meV_per_atom": 0}, "structure": {"cell": {"a": 8.343, "c": 22.661}, "sites": [["K", "3a", 0, 0, 0], ["K", "9e", 0.5, 0, 0], ["Tb", "9d", 0.5, 0, 0.5], ["Er", "3b", 0, 0, 0.5], ["Se", "6c", 0, 0, 0.2363], ["Se", "18h", 0.1652, 0.8348, 0.5692]], "relaxed_in": "r²SCAN+rVV10", "before_relaxation": {"source": "a calculated one from the Alexandria database", "space_group": "R-3m", "cell": {"a": 8.435, "c": 23.052}, "sites": [["K", "3a", 0, 0, 0], ["K", "9e", 0.5, 0, 0], ["Tb", "9d", 0.5, 0, 0.5], ["Er", "3b", 0, 0, 0.5], ["Se", "6c", 0, 0, 0.2354], ["Se", "18h", 0.1653, 0.8347, 0.5683]]}}, "notes_on_the_results": {"notes": ["Through its 6 Se, Tb shares edges with 4 Tb and 2 Er. Through its 6 Se, Er shares edges with 6 Tb. That count leaves out K.", "No moments survive from a start with parallel spins.", "Whether the band gap is direct is left open, since the calculated cell is nearly 4 copies of a smaller one, whose bands it folds together."], "on_the_method": {"known_error": "On compounds with a large volume per atom in our tests, it missed measured formation enthalpies by 0.06 eV per atom and volumes by 1.7% on average. Its competing phases and elements may have used any of our builds. Put on one zero, their energies agreed within 0.13 meV per atom in nine of ten, but about one magnetic run in fifty ended in another state."}}, "run_times": {"relaxation_and_ground_state": ["The learned potential PET-OMat, first guess at the structure, which DFT may not use (16 atoms): 8 s on 4 vCPUs (Intel Xeon).", "Our DFT code, r²SCAN+rVV10 single point, 2 runs (16 atoms): 29 s (108 k-points) and 58 s (25 k-points, spin-polarised) on 4 vCPUs (Intel Xeon).", "Our DFT code, r²SCAN+rVV10 relaxation (16 atoms, 25 k-points, 5 steps): 11 s on 16 vCPUs (Intel Xeon).", "Our DFT code, r²SCAN+rVV10 single point with band energies (16 atoms, 25 k-points, bands at 35 k-points): 14 s on 16 vCPUs (Intel Xeon).", "Our DFT code, r²SCAN+rVV10 single point with band energies (16 atoms, 25 k-points, bands at 3 k-points): 19 s on 4 vCPUs (Intel Xeon).", "Together these used 14 vCPU-minutes."]}}